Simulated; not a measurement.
{"formula": "C14H11NO4", "space_group": "C2/c", "property": "Bader charges", "method": {"name": "r²SCAN+rVV10, with Bader's analysis of the density", "program": "our DFT code", "known_error": "In our tests on over 100 crystals, our DFT code's and VASP's mean charges of an element differed by 0.01 e in the median, and by about 0.3 e at most, in perchlorates, where our DFT code's match a calculation with all the electrons."}, "notes": ["Sites are numbered by element in the order of the structure's list, and are given only where an element's atoms differ by 0.05 e or more.", "A Bader charge is not an oxidation state: in a salt it's usually smaller, and in an alloy it also counts how the atoms share the space.", "Our own script averages the atoms' charges, and gives any maximum of the density on a bond between two like atoms of a non-metal or metalloid to those atoms.", "The remaining notes are on the crystal's structure and ground state.", "In a crystal of molecules, the gap in r²SCAN+rVV10 was typically 35 to 45% narrower than by G₀W₀ in our tests."], "structure": {"cell": {"a": 12.94, "b": 8.384, "c": 11.205, "beta": 112.86}, "sites": [["C", "8f", 0.0595, 0.2049, 0.0653], ["C", "8f", 0.0663, 0.4564, 0.1935], ["C", "8f", 0.1002, 0.3667, 0.107], ["C", "8f", 0.1071, 0.3869, 0.723], ["C", "8f", 0.1753, 0.4345, 0.0589], ["C", "8f", 0.1785, 0.3224, 0.6706], ["C", "8f", 0.2151, 0.4122, 0.5898], ["H", "4e", 0, 0.2654, 0.25], ["H", "8f", 0.0526, 0.0381, 0.9449], ["H", "8f", 0.0848, 0.3162, 0.79], ["H", "8f", 0.203, 0.3632, -0.0033], ["H", "8f", 0.2073, 0.2007, 0.6953], ["H", "8f", 0.2253, 0.1362, 0.4468], ["O", "8f", 0.0016, 0.1275, 0.1107], ["O", "8f", 0.0888, 0.146, 0.9737], ["N", "4e", 0, 0.3866, 0.25]], "relaxed_in": "r²SCAN+rVV10", "starting_structure": "a measured one from the Crystallography Open Database"}, "values": {"mean_charges_e": {"C": 0.28, "H": 0.22, "O": -1.24, "N": -1.34}, "charges_of_unlike_sites_e": {"C1": 1.61, "C2": 0.46, "C3": -0.01, "C4": -0.03, "C5": -0.03, "C6": -0.04, "C7": -0.02, "H1": 0.52, "H2": 0.66, "H3": 0.08, "H4": 0.09, "H5": 0.06, "H6": 0.06}, "mean_basin_volumes_Å3": {"C": 9.8, "H": 4.9, "O": 16.9, "N": 13.6}}, "ground_state": {"method": "r²SCAN+rVV10", "program": "our DFT code", "energy_above_hull_meV_per_atom": 179, "magnetic_order": "none"}, "notes_on_the_results": {"notes": ["The basins leave out 3% of the cell, where the density is under 0.001 electrons per bohr³.", "The remaining notes are on the crystal's structure and ground state.", "Its volume ends 7% smaller than in the measured structure from which it began. The calculation leaves out thermal and zero-point expansion."]}, "run_times": {"this_property": ["Our DFT code, r²SCAN+rVV10 single point with Bader charges (60 atoms, 75 k-points): 46 s on 16 vCPUs (Intel Xeon)."]}}